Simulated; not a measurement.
{"formula": "Ca2SnS4", "space_group": "Pnma", "property": "lattice thermal conductivity", "of": {"temperature_K": 300}, "method": {"name": "the phonons' Boltzmann equation with three-phonon, four-phonon and isotope scattering, and wave-like tunnelling between branches, on forces from r²SCAN+rVV10", "program": "The DFT code, phono3py 4.13 and FourPhonon 1.3, with our own scripts for the force constants", "known_error": "In our test of r²SCAN near 300 K on 44 crystals that are bonded in three dimensions, it lay typically 13% above single crystals' measured values and 50% above polycrystals', and one in ten was off by a factor of 2."}, "notes": ["The crystal is taken as perfectly ordered, and any mixing of its elements on one kind of site, as in a solid solution, would usually lower the conductivity, and greatly if their masses differ widely.", "The conductivity is a mean over directions, for the perfect lattice as it is at 0 K, whether or not that survives to this temperature.", "The force constants were fitted to the forces in 50 randomly displaced supercells, with Born charges found by perturbation theory with r²SCAN.", "The strongest bonds set the cubic forces' share, which says little of a loosely held atom.", "The carriers' medians are weighted by the heat that each mode carries, and that of the free path needn't be the product of the other two. These medians follow whichever modes still carry the heat, so more scattering can raise them.", "Branches are counted from the lowest at each wavevector.", "The phonons' mesh has 189 wavevectors, and a listed mode's share of the heat is that of all its equivalent wavevectors together. The modes nearest Γ also stand for the longer waves that the mesh misses, so their shares, and those of the lowest frequencies, depend on the mesh.", "Tunnelling between branches is in the conductivity, and is left out of the shares of the heat and of the medians.", "The grains' walls are taken to scatter every phonon. The values by axis within one grain have the bulk crystal's tunnelling.", "An element's sites are numbered in the order in which the structure lists them.", "Wavevectors q are in the reciprocal axes of the conventional cell.", "The values leave out spin–orbit coupling.", "The remaining notes are on the crystal's structure and ground state.", "The gap in r²SCAN+rVV10 is typically 20 to 30% too narrow, by our tests."], "values": {"conductivity_W_per_m_K": 3.6, "conductivity_by_axis_W_per_m_K": {"a": 2.6, "b": 3.8, "c": 4.3}, "isotopically_pure_conductivity_W_per_m_K": 3.6, "conductivity_in_100_nm_grains_W_per_m_K": 2.2, "conductivity_by_axis_within_one_100_nm_grain_W_per_m_K": {"a": 1.5, "b": 2.5, "c": 2.6}, "frequency_below_which_heat_is_carried_in_100_nm_grains_cm-1": {"50%": 49, "90%": 139}, "percent_of_heat_by_the_lowest_three_branches_in_100_nm_grains": 48, "lattice_thermal_diffusivity_mm2_per_s": 2.5, "isochoric_heat_capacity_MJ_per_m3_K": 1.43, "heat_carriers": {"median_free_path_nm": 64, "median_speed_km_per_s": 2.2, "median_lifetime_ps": 23, "percent_of_heat_capacity_that_carries_half_the_heat": 0.77}, "frequency_below_which_heat_is_carried_cm-1": {"50%": 39, "90%": 109}, "percent_of_heat_by_frequency_cm-1": {"0 to 20": 10, "20 to 40": 43, "40 to 60": 22, "60 to 80": 11, "80 to 100": 4, "100 to 120": 2, "120 to 140": 3, "140 to 160": 2, "over 160": 4}, "percent_of_heat_by_branch": {"1": 21, "2": 25, "3": 18, "4": 4, "5": 5, "6": 1, "7 to 84": 25}, "modes_that_carry_the_most_heat": [{"branch": 3, "at": "q = (0, 0, 1/9)", "equivalent_wavevectors": 2, "frequency_cm-1": 32, "speed_km_per_s": 5.5, "lifetime_ps": 59, "percent_of_heat": 4.8}, {"branch": 2, "at": "q = (0, 1/7, 1/9)", "equivalent_wavevectors": 4, "frequency_cm-1": 22, "speed_km_per_s": 2.6, "lifetime_ps": 100, "percent_of_heat": 3.5}, {"branch": 2, "at": "q = (1/3, 1/7, 1/9)", "equivalent_wavevectors": 8, "frequency_cm-1": 30, "speed_km_per_s": 2.4, "lifetime_ps": 57, "percent_of_heat": 3.4}, {"branch": 2, "at": "q = (1/3, 0, 1/9)", "equivalent_wavevectors": 4, "frequency_cm-1": 25, "speed_km_per_s": 2.4, "lifetime_ps": 86, "percent_of_heat": 3.2}, {"branch": 3, "at": "q = (0, 1/7, 0)", "equivalent_wavevectors": 2, "frequency_cm-1": 27, "speed_km_per_s": 4.4, "lifetime_ps": 58, "percent_of_heat": 3.1}, {"branch": 3, "at": "q = (0, 1/7, 1/9)", "equivalent_wavevectors": 4, "frequency_cm-1": 40, "speed_km_per_s": 4.6, "lifetime_ps": 22, "percent_of_heat": 2.3}, {"branch": 1, "at": "q = (0, 1/7, 0)", "equivalent_wavevectors": 2, "frequency_cm-1": 13, "speed_km_per_s": 2.3, "lifetime_ps": 160, "percent_of_heat": 2.3}, {"branch": 3, "at": "q = (1/3, 0, 0)", "equivalent_wavevectors": 2, "frequency_cm-1": 34, "speed_km_per_s": 3.6, "lifetime_ps": 38, "percent_of_heat": 2.3}], "heat_capacity_weighted_anharmonic_linewidth_percent_of_frequency": 1.6, "cubic_forces_at_classical_thermal_displacements_percent_of_harmonic": 20, "four_phonon_percent_of_heat_carrying_phonons_scattering": 8, "tunnelling_percent_of_conductivity": 7}, "structure": {"cell": {"a": 13.862, "b": 8.155, "c": 6.542}, "sites": [["Ca", "4a", 0, 0, 0], ["Ca", "4c", 0.2284, 0.25, 0.4908], ["Sn", "4c", 0.4071, 0.25, 0.915], ["S", "4c", 0.0653, 0.25, 0.7393], ["S", "4c", 0.407, 0.25, 0.2766], ["S", "8d", 0.1695, 0.5212, 0.2485]], "relaxed_in": "r²SCAN+rVV10", "starting_structure": "a calculated one from the Materials Project"}, "ground_state": {"method": "r²SCAN+rVV10", "program": "dft", "energy_above_hull_meV_per_atom": 22, "magnetic_order": "none"}, "notes_on_the_results": {"notes": ["The conductivity would be 9% higher without four-phonon scattering, and unchanged in the relaxation-time approximation.", "Our own correction for the longest sound waves, which phono3py's mesh samples poorly, gives 15% of the conductivity.", "Tunnelling isn't calculated again for the mean values without four-phonon scattering, with one isotope of each element and in grains, but is held at 0.24 W/(m K).", "By the fitted force constants, the lowest optical mode at Γ is 41 cm⁻¹, moving the atoms mostly along b, with 42% of its kinetic energy on S (25% on S1 and 11% on S3), 31% on Ca (28% on Ca1) and 27% on Sn; and the lowest mode of the waves that double the cell, at q = (1/2, 0, 0), is 27 cm⁻¹, moving the atoms mostly along b, with 39% of its kinetic energy on S (18% on S3 and 12% on S1), 37% on Sn and 24% on Ca (13% on Ca1 and 11% on Ca2). Under 40 cm⁻¹ the fit can be off by tens of cm⁻¹, and can hide a weak instability.", "A separate calculation of its harmonic spectrum, by frozen waves, found no imaginary mode at its own wavevectors."]}, "run_times": {"this_property": ["Drawing of randomly displaced supercells: 2 s on 4 vCPUs (AMD EPYC).", "r²SCAN+rVV10 single point, 54 runs: from 16 s (84 atoms, 3 k-points) to 1.8 min (140 atoms, 2×2×2 k-mesh) on 16 vCPUs (AMD EPYC), summing to 30 min.", "r²SCAN DFPT permittivity and Born charges with their ground state (28 atoms, 24 k-points, further k-points of its own for the field's response): 71 s on 16 vCPUs (AMD EPYC).", "phono3py and FourPhonon, phonon Boltzmann transport with three-phonon scattering and randomly sampled four-phonon processes, after a fit of force constants to given forces (28 atoms, 189 three-phonon q-points): 11 min on 16 vCPUs (AMD EPYC).", "Together these used 11 vCPU-hours."]}}